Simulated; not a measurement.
{"step": "C2H6* → C2H5* + H*", "face": "hexagonal MoSi₂(10-11)", "about": "Part of a network of reactions for the thermal atomic layer deposition of MoSi2 on itself. The slab was cut from the crystal at rev-vdW-DF2's lattice (a = 4.612, c = 6.600 Å), and is 6.8 Å thick, with its lowest 45% of atoms held and Si outermost. In rev-vdW-DF2 it had the lowest surface energy, by only 0.7%, of 24 endings of 6 low-index faces that aren't polar, each in its smallest cell, at chemical potentials midway between those of the film's equilibria with its two neighbouring solids. In rev-vdW-DF2's tests of this slab with Cl, CO and an adatom, a finer k-mesh than the energies' moved an energy of adsorption by up to 0.02 eV (1.5%), a wider cell (where the site was the same) by 0.02 eV (1.3%), and more held layers by 0.03 eV (2.0%), where the percentages are of those energies' mean size. The solid MoSi2 of a cycle's reactions is the usual form, against which this one's static energy is +0.028 eV an atom in rev-vdW-DF2. The film is taken to be this form of the crystal, though it may grow in another, or be amorphous.", "method": "Plane-wave PAW DFT in our DFT code. rev-vdW-DF2 made the structures and vibrations, from starts that learned potentials proposed, and r²SCAN+rVV10, optB88-vdW and RPBE are single points on those structures. optB88-vdW is close kin to rev-vdW-DF2, so their agreement shows little, and RPBE has no dispersion, so it binds large fragments too weakly. A star marks what is adsorbed. Each fragment is alone in its cell on a clean face, where a film that grows is crowded and rough. Energies are electronic, with no zero-point energy unless they say so. The slab is Mo18Si42, with its lowest 27 atoms held, in a cell of 1.07 nm² by 25 Å, with a dipole correction. Its k-mesh is 2×2 shifted for structures and 3×3 for energies, which are extrapolated from a Gaussian smearing of 0.2 eV. Each energy had a search for lower electronic states. rev-vdW-DF2's also tested for a magnet, and the other methods have spin only where it found one. Wavenumbers are with the slab held still, so by the reduced mass the stretch of a bond to one of its atoms is too low, by up to about half where that atom is much the lighter. Reactants and products are each at their lowest found, and apart, from runs that aren't among those timed here. Free molecules and solids were relaxed in rev-vdW-DF2 too, in cells and meshes of their own, and each method has one cutoff for them and the slab. Atoms count as bonded within 1.22 times the sum of their covalent radii plus 0.1 Å, and hollows of different stacking aren't told apart.", "search": "The learned potential PET-MAD began 18 scans and 40 guesses with the bonds half made, and refined the lowest, which it also tried at 24 other places. Another learned potential climbed from 32 copies of the lowest tops. DFT tried 4 of the lowest paths, and a lower one may exist. Moves between sites and conformers are taken to be faster than the step. One calculator jumped between all these structures, which is the likely cause of any warning on its trajectory's energy.", "known_errors": ["Against 15 barriers of small molecules on Ru, Rh, Ir and NiAl, derived from measurements (three are those of functionals that match molecular beams, one of them RPBE), the mean absolute error was 0.41 eV (46% of the mean size) in rev-vdW-DF2, 0.50 (55%) in r²SCAN+rVV10, 0.35 (39%) in optB88-vdW and 0.16 (18%) in RPBE. On average rev-vdW-DF2 put the 7 from the gas 0.56 eV (77%) too low, the 5 splittings on the surface 0.29 eV (31%) too low and the 3 recombinations 0.28 eV (22%) too high. In rev-vdW-DF2, 29 differences between them of over 0.2 eV (0.87 on average) were 58% off, and 86% had the right sign. So rev-vdW-DF2 missed our pass mark (0.2 eV and 25%, with differences under 50% off and 85% right in sign). RPBE met it. Trends between faces are barely tested. No measured case had a halogen, a precursor or a large ligand, or was on Mo or a silicide.", "A random 162 steps were searched again on PET-MAD alone, about three times as hard and from another seed. In rev-vdW-DF2 its top was over 0.1 eV lower (about 14% of a typical barrier) in 24, and that much higher in 11. Only 10 of the lower ones were converged saddles that lead to the products, and those were at most 0.5 eV lower.", "As a test of the program alone, VASP made r²SCAN+rVV10 single points on the same structures for 1099 steps of smaller fragments without spin. Its barriers differed from our DFT code's by a mean 0.004 eV (0.6% of their mean size), and by at most 0.03."], "outcome": "The top is a saddle that was converged on DFT's forces, with a negative curvature along its mode. DFT relaxations from its two sides gave the structures before and after it. Those could stop at 0.05 eV/Å, so either may be a shelf and no true minimum.", "top_above_the_reactants_eV": {"rev-vdW-DF2": 1.4, "r²SCAN+rVV10": 1.41, "optB88-vdW": 1.49, "RPBE": 1.77, "range": "0.37 eV, 24% of their mean size (0.09 eV without RPBE)"}, "top_above_the_free_molecule_eV": {"rev-vdW-DF2": 1.15, "r²SCAN+rVV10": 1.16, "optB88-vdW": 1.18, "RPBE": 1.88, "range": "0.73 eV, 54% of their mean size (0.03 eV without RPBE)", "signs": "agree"}, "reaction_energy_eV": {"rev-vdW-DF2": -0.31, "r²SCAN+rVV10": -0.51, "optB88-vdW": -0.26, "RPBE": -0.04, "range": "0.47 eV, 168% of their mean size (0.25 eV without RPBE)", "signs": "agree"}, "rates": {"about": "By transition-state theory, at kT/h over the highest in free energy of the top and the two sides, with no tunnelling, diffusion or count of equivalent paths. Where two fragments meet, a constant is per site, and is to be multiplied by both coverages. The adsorbate's atoms vibrate harmonically on a rigid slab, with imaginary modes and those under 50 cm⁻¹ raised to that, which understates the entropy of what is loosely bound.", "°C": [200, 300, 400], "forward": {"rev-vdW-DF2_zero_point_change_to_the_top_eV": -0.15, "rev-vdW-DF2_prefactor_over_the_top_at_300_°C_per_s": "5.1e+10", "log10_rate_constant_per_s": {"rev-vdW-DF2": [-2.6, -0.3, 1.4], "r²SCAN+rVV10": [-2.8, -0.4, 1.2], "optB88-vdW": [-3.6, -1.1, 0.6], "RPBE": [-6.6, -3.6, -1.4], "range": [4.0, 3.3, 2.8], "range_without_RPBE": [1.0, 0.8, 0.8]}}, "backward": {"rev-vdW-DF2_zero_point_change_to_the_top_eV": -0.06, "rev-vdW-DF2_prefactor_over_the_top_at_300_°C_per_s": "5.0e+12", "log10_rate_constant_per_s": {"rev-vdW-DF2": [-5.0, -1.8, 0.4], "r²SCAN+rVV10": [-7.2, -3.7, -1.2], "optB88-vdW": [-5.4, -2.2, 0.1], "RPBE": [-6.1, -2.7, -0.4], "range": [2.2, 1.9, 1.6], "range_without_RPBE": [2.2, 1.9, 1.6]}}, "from_the_gas": {"about": "Of an ideal gas that is trapped at every collision, and then either leaves or takes this step, on 15 sites a nm².", "collisions_per_site_and_s_at_10_Pa": [15000.0, 13000.0, 12000.0], "log10_chance_per_collision": {"rev-vdW-DF2": [-14.2, -12.2, -10.7], "r²SCAN+rVV10": [-14.4, -12.3, -10.8], "optB88-vdW": [-14.6, -12.5, -11.0], "RPBE": [-22.1, -18.6, -16.2], "range": [7.9, 6.4, 5.5], "range_without_RPBE": [0.4, 0.3, 0.3]}}}, "in_rev-vdW-DF2": {"apart": {"C2H6*": "no bond to the slab", "C2H5*": "C to 1 Si", "H*": "H to 1 Mo and 1 Si"}, "along_the_path": {"before": {"eV_against_the_top_on_the_structures_mesh": -1.35, "parting_C5–H7_Å": 1.1, "bonded": "no bond to the slab"}, "top": {"eV_against_the_top_on_the_structures_mesh": 0.0, "parting_C5–H7_Å": 1.65, "bonded": "C to 1 Mo; H to 1 Mo and 1 Si"}, "after": {"eV_against_the_top_on_the_structures_mesh": -1.53, "parting_C5–H7_Å": 3.8, "bonded": "C to 1 Si; H to 1 Mo and 1 Si"}}, "at_the_top": {"bonds_to_the_slab_Å": {"C5–Mo(s)": [2.65], "H7–Si(s)": [1.76], "H7–Mo(s)": [1.88]}, "own_bonds_Å": {"C1–H2": 1.1, "C1–H3": 1.1, "C1–H4": 1.1, "C1–C5": 1.51, "C5–H6": 1.1, "C5–H8": 1.1}, "bader_charge_e": -0.46, "bader_charges_e": {"C1": 0.03, "H2": 0.0, "H3": 0.01, "H4": -0.0, "C5": -0.18, "H6": -0.0, "H7": -0.32, "H8": 0.02}, "work_function_eV": {"clean": 5.07, "with_it": 4.67}, "d_band_centre_of_the_bonded_atoms_when_clean_eV": -0.1, "largest_move_of_a_slab_atom_Å": 0.33, "wavenumbers_cm-1": "636i 75 108 173 196 271 337 646 743 932 942 997 1112 1201 1355 1370 1423 1433 1447 2916 2924 2976 2981 2997", "structure_Å": "C1 0.00 0.00 2.50; H2 0.01 1.09 2.36; H3 0.37 -0.21 3.52; H4 -1.05 -0.33 2.45; C5 0.88 -0.71 1.49; H6 1.91 -0.34 1.55; H7 -0.33 -1.08 0.43; H8 0.91 -1.80 1.63; Mo(s) 0.44 -0.27 -1.08; Si(s) -1.92 -1.68 0.00"}}, "notes": ["In RPBE the reactant lies above the free molecule at this structure, so that method's rates here mean little.", "No barrier was sought between the gas and its adsorbed state."], "run_times": ["a search for a fragment's poses with the learned potential PET-MAD (68 atoms): 286 s on 16 vCPUs (Intel Xeon).", "a search for a step's saddles with the learned potential PET-MAD (68 atoms): 1,791 s on 16 vCPUs (Intel Xeon).", "rev-vdW-DF2 search for a saddle and its ends in our DFT code, with the learned potential PET-MAD choosing the steps, 2 runs (68 atoms): 392 to 1,190 s each on 16 vCPUs (Intel Xeon).", "rev-vdW-DF2 relaxation of a slab in our DFT code (60 atoms): 35 s on 16 vCPUs (Intel Xeon).", "rev-vdW-DF2 single point on a slab in our DFT code, with a search for lower electronic states, 3 runs (60 to 68 atoms): 21 to 222 s each on 16 vCPUs (AMD EPYC, Intel Xeon).", "r²SCAN+rVV10 single point on a slab in our DFT code, with a search for lower electronic states, 2 runs (60 to 68 atoms): 94 to 174 s each on 16 vCPUs (Intel Xeon).", "optB88-vdW single point on a slab in our DFT code, with a search for lower electronic states, 2 runs (60 to 68 atoms): 38 to 47 s each on 16 vCPUs (Intel Xeon).", "RPBE single point on a slab in our DFT code, with a search for lower electronic states, 2 runs (60 to 68 atoms): 20 to 33 s each on 16 vCPUs (AMD EPYC, Intel Xeon).", "searches for saddles and their ends with a learned potential, and not DFT (68 atoms): 22 s on one shared H100.", "rev-vdW-DF2 force constants of an adsorbate by finite differences in our DFT code, 2 runs (68 atoms): 294 to 315 s each on 16 vCPUs (AMD EPYC, Intel Xeon)."]}